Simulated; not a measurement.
{"formula": "C4H7Cl3O", "space_group": "P2_1/c", "property": "relaxed structure and formation energy", "method": {"name": "r²SCAN+rVV10", "program": "dft", "known_error": "On molecular and organic crystals with hydrogen in our tests, none with a Hubbard U, it put 14 formation energies 0.1 eV per atom below their measured enthalpies, and made volumes 5% too small, on average. Its competing phases and elements may have used any of our builds. Put on one zero, their energies agreed within 0.13 meV per atom in nine of ten, but about one magnetic run in fifty ended in another state."}, "notes": ["The hull is built from a list of measured and predicted phases of these elements, in the same method. Most of those were relaxed by a learned potential and then loosely by DFT, which in a few left the potential's cell as it was.", "The formation energy leaves out zero-point energy, which matters with so much hydrogen.", "The cohesive energy is relative to free atoms, and not to free molecules.", "An organic compound can lie far above the hull and still keep, since its bonds change only over high barriers.", "The groups are judged by their atoms' distances, and leave out bonds to metals.", "A label such as C1 counts that element's sites, in the structure's order.", "The formation energy is relative to graphite, H₂ molecules, O₂ molecules and Cl₂ molecules.", "Our list of phases has no other structure of this formula, so none was compared.", "In a crystal of molecules, the gap in r²SCAN+rVV10 was typically 35 to 45% narrower than by G₀W₀ in our tests."], "values": {"formation_energy_eV_per_atom": -0.339, "energy_above_hull_meV_per_atom": 195, "cohesive_energy_eV_per_atom": 3.94, "band_gap_eV": 3.77, "gap_is_direct": false, "least_direct_gap_eV": 3.91, "density_g_per_cm3": 1.59, "volume_Å3_per_atom": 12.33, "magnetic_order": "none", "covalent_groups_of_non_metals_per_formula_unit": {"CHCl3": 1, "C3H6O": 1}, "dimensions_of_bonding": 0, "is_polar": false, "nearest_neighbours_Å": {"C–H": 1.09, "C–O": 1.22, "C–Cl": 1.77}, "neighbours": {"C1": "1 H at 1.09 Å and 3 Cl at 1.77 Å", "C2": "1 O at 1.22 Å and 2 C at 1.50 Å", "C3 and C4": "3 H at 1.09 to 1.10 Å and 1 C at 1.50 Å", "H1, H2, H3, H4, H5, H6 and H7": "1 C at 1.09 to 1.10 Å", "O": "1 C at 1.22 Å", "Cl1, Cl2 and Cl3": "1 C at 1.77 Å"}, "lowest_mixture_of_other_formulas": [{"formula": "(H3O)Cl", "space_group": "R3m", "share_of_atoms": 0.333, "formation_energy_eV_per_atom": -0.969, "structure_is_from": "the Materials Project"}, {"formula": "HCl", "space_group": "Cmc2_1", "share_of_atoms": 0.267, "formation_energy_eV_per_atom": -0.632, "structure_is_from": "the Materials Project"}, {"formula": "C", "share_of_atoms": 0.233}, {"formula": "CH4", "space_group": "I-43m", "share_of_atoms": 0.167, "formation_energy_eV_per_atom": -0.258, "structure_is_from": "the Materials Project"}], "energy_above_that_mixture_meV_per_atom": 195}, "measured": ["Measured at 150 K: a = 5.889 Å, b = 13.603 Å, c = 11.551 Å and β = 119.66° (Yufit and Howard, CrystEngComm, 2012; COD 7207488). The relaxed volume is 8.0% smaller. In the measured cell, the relaxed fractional coordinates put every atom but H within 0.22 Å of its measured place, and every H within 0.34 Å. A measured place of H is often rough, above all where it was found with X-rays, which hardly see H and put it too near the atom that it is bonded to.", "Measured: volume 13.40 Å³/atom (150 K, diffraction)."], "structure": {"cell": {"a": 5.769, "b": 13.119, "c": 11.258, "beta": 119.79}, "sites": [["C", "4e", 0.1204, 0.1874, 0.0557], ["C", "4e", 0.1005, 0.0117, 0.7701], ["C", "4e", 0.1381, 0.5094, 0.8716], ["C", "4e", 0.3699, 0.0116, 0.7804], ["H", "4e", 0.1073, 0.1049, 0.0479], ["H", "4e", 0.1277, 0.5722, 0.9328], ["H", "4e", 0.1364, 0.0615, 0.4224], ["H", "4e", 0.322, 0.5143, 0.8674], ["H", "4e", 0.3891, 0.5569, 0.2302], ["H", "4e", 0.387, 0.0769, 0.7249], ["H", "4e", 0.5292, 0.014, 0.8867], ["O", "4e", 0.0752, 0.0127, 0.8714], ["Cl", "4e", 0.1402, 0.2236, 0.212], ["Cl", "4e", 0.1707, 0.7381, 0.5856], ["Cl", "4e", 0.4099, 0.2271, 0.0517]], "relaxed_in": "r²SCAN+rVV10", "before_relaxation": {"source": "a measured one from the Crystallography Open Database", "space_group": "P2_1/c", "cell": {"a": 5.889, "b": 13.603, "c": 11.551, "beta": 119.66}, "sites": [["C", "4e", 0.0873, 0.1913, 0.0461], ["C", "4e", 0.0877, 0.0128, 0.7729], ["C", "4e", 0.1462, 0.511, 0.8644], ["C", "4e", 0.3503, 0.0104, 0.7833], ["H", "4e", 0.0756, 0.1256, 0.0376], ["H", "4e", 0.126, 0.5624, 0.912], ["H", "4e", 0.133, 0.0512, 0.409], ["H", "4e", 0.291, 0.5152, 0.867], ["H", "4e", 0.353, 0.5476, 0.237], ["H", "4e", 0.355, 0.0621, 0.735], ["H", "4e", 0.495, 0.0088, 0.875], ["O", "4e", 0.0618, 0.0153, 0.8708], ["Cl", "4e", 0.1029, 0.2248, 0.1973], ["Cl", "4e", 0.1932, 0.7414, 0.59], ["Cl", "4e", 0.37, 0.2314, 0.0444]]}}, "notes_on_the_results": {"notes": ["DFT reaches this structure both by itself and after a learned potential has taken the relaxation's first steps. No distortion of lower symmetry was looked for, except any that an order of spins or orbitals brings, so the crystal may be unstable against one.", "Its volume ends 8% smaller than in the measured structure from which it began. The calculation leaves out thermal and zero-point expansion.", "The strongest bonds, judged by their lengths, form separate C₃H₆O and CHCl₃ groups, and the shortest contact between those is H–O at 2.25 Å. Between atoms other than H it is C–O at 3.01 Å.", "The relaxed crystal is itself among the listed phases, and the Materials Project or the COD lists a sample in its space group.", "No moments survive from a start with parallel spins.", "The band gap is indirect, from Γ to a point near k = (0.32, 0.01, −0.33). The least direct gap lies at a point near k = (0.24, 0.01, −0.31). Here k is in the reciprocal axes of the conventional cell."]}, "run_times": {"relaxation_and_ground_state": ["The learned potential PET-MAD, first guess at the structure, which DFT may not use (60 atoms): 20 s on 4 vCPUs (Intel Xeon).", "r²SCAN+rVV10 single point, 2 runs (60 atoms, 12 k-points, spin-polarised): 12 to 13 s each on 16 vCPUs (AMD EPYC).", "r²SCAN+rVV10 relaxation, 4 runs (60 atoms): from 16 s (8 k-points, 9 steps) to 39 s (12 k-points, 12 steps) on 16 vCPUs, summing to 95 s.", "r²SCAN+rVV10 single point with band energies, 3 runs (60 atoms, 16 k-points): from 11 s (bands at 23 k-points) to 37 s (bands at 34 k-points) on 16 vCPUs, summing to 71 s.", "Together these used 52 vCPU-minutes."]}}